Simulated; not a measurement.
{"series": "surface segregation, as the face changes (dopant: As; crystal: Si; cover: H)", "what_changes": "the face", "about": "These values are gathered from the members' own records, and the series may have further members that aren't given here. A pair of members is compared in the methods that have both. The methods disagree on it if two put it in opposite orders, each by more than any stated margin, and it's otherwise too close to tell if one is within that margin. Signs are counted likewise. A percentage is null where the mean size is within the margin. Agreement between methods doesn't show that they're right.", "quantities": [{"quantity": "the segregation energy from a deep layer to the lowest site in the outermost layer of the atoms that it replaces, with any cover left in place, in eV", "methods_and_checks": ["Plane-wave PAW DFT on slabs in the DFT code, with no zero-point terms. The structures were relaxed with r²SCAN+rVV10, and any other method is a single point on those. This sort of step missed our check against measurements. Against 6 measured segregation enthalpies on Si(001) and Ge(001), r²SCAN+rVV10 was off by 0.29 eV on average (53% of their mean size), and too low in 4. On the same structures the error was 0.30 eV (53%) in HSE06-D3(BJ), 0.26 eV (47%) in rev-vdW-DF2, 0.28 eV (51%) in RPBE. Of 9 differences over 0.3 eV between those cases, r²SCAN+rVV10 had the right sign in 8, and was off by 0.39 eV (72%) on average. The references are all one laboratory's, from growth that may not have reached equilibrium, and no compound was checked. RPBE has no dispersion term, so can put a state that dispersion binds, as it does a large adsorbed molecule, far too high. The methods' agreement is therefore also counted without it. "], "members": [{"member": "(001)-2×1", "note": "The program warned of one of its states in HSE06-D3(BJ).", "r²SCAN+rVV10": 0.38, "HSE06-D3(BJ)": 0.34, "rev-vdW-DF2": 0.38, "RPBE": 0.41}, {"member": "(110)", "note": "The program warned of one of its states in HSE06-D3(BJ).", "r²SCAN+rVV10": 0.43, "HSE06-D3(BJ)": 0.43, "rev-vdW-DF2": 0.42, "RPBE": 0.42}, {"member": "(111)", "r²SCAN+rVV10": 0.38, "HSE06-D3(BJ)": 0.39, "rev-vdW-DF2": 0.37, "RPBE": 0.36}], "agreement": {"margin": 0.03, "all methods but RPBE": {"on_each_member's_sign": {"agree": 3, "disagree": 0}, "on_each_pair's_order": {"agree": 2, "disagree": 0, "too_close_to_tell": 1}}, "all methods": {"on_each_member's_sign": {"agree": 3, "disagree": 0}, "on_each_pair's_order": {"agree": 1, "disagree": 1, "too_close_to_tell": 1}}, "HSE06-D3(BJ) against r²SCAN+rVV10": {"on_each_member's_sign": {"agree": 3, "disagree": 0}, "on_each_pair's_order": {"agree": 2, "disagree": 0, "too_close_to_tell": 1}, "mean_difference": -0.01, "mean_absolute_difference_as_percent_of_the_mean_size": 4.2, "mean_absolute_difference_in_changes_between_members_as_percent_of_their_mean_size": 100.0}, "rev-vdW-DF2 against r²SCAN+rVV10": {"on_each_member's_sign": {"agree": 3, "disagree": 0}, "on_each_pair's_order": {"agree": 2, "disagree": 0, "too_close_to_tell": 1}, "mean_difference": -0.00667, "mean_absolute_difference_as_percent_of_the_mean_size": 1.7, "mean_absolute_difference_in_changes_between_members_as_percent_of_their_mean_size": 20.0}, "RPBE against r²SCAN+rVV10": {"on_each_member's_sign": {"agree": 3, "disagree": 0}, "on_each_pair's_order": {"agree": 1, "disagree": 0, "too_close_to_tell": 2}, "mean_difference": 0.0, "mean_absolute_difference_as_percent_of_the_mean_size": 5.0, "mean_absolute_difference_in_changes_between_members_as_percent_of_their_mean_size": 100.0}}}, {"quantity": "the segregation energy from a deep layer to the lowest site in the second outermost layer of the atoms that it replaces, with any cover left in place, in eV", "methods_and_checks": ["Plane-wave PAW DFT on slabs in the DFT code, with no zero-point terms. The structures were relaxed with r²SCAN+rVV10, and any other method is a single point on those. This sort of step missed our check against measurements. Against 6 measured segregation enthalpies on Si(001) and Ge(001), r²SCAN+rVV10 was off by 0.29 eV on average (53% of their mean size), and too low in 4. On the same structures the error was 0.30 eV (53%) in HSE06-D3(BJ), 0.26 eV (47%) in rev-vdW-DF2, 0.28 eV (51%) in RPBE. Of 9 differences over 0.3 eV between those cases, r²SCAN+rVV10 had the right sign in 8, and was off by 0.39 eV (72%) on average. The references are all one laboratory's, from growth that may not have reached equilibrium, and no compound was checked. RPBE has no dispersion term, so can put a state that dispersion binds, as it does a large adsorbed molecule, far too high. The methods' agreement is therefore also counted without it. "], "members": [{"member": "(001)-2×1", "note": "The program warned of one of its states in HSE06-D3(BJ).", "r²SCAN+rVV10": 0.0, "HSE06-D3(BJ)": 0.0, "rev-vdW-DF2": 0.01, "RPBE": 0.01}, {"member": "(110)", "note": "The program warned of one of its states in HSE06-D3(BJ).", "r²SCAN+rVV10": 0.11, "HSE06-D3(BJ)": 0.12, "rev-vdW-DF2": 0.1, "RPBE": 0.11}, {"member": "(111)", "r²SCAN+rVV10": 0.06, "HSE06-D3(BJ)": 0.07, "rev-vdW-DF2": 0.06, "RPBE": 0.07}], "agreement": {"margin": 0.03, "all methods but RPBE": {"on_each_member's_sign": {"agree": 2, "disagree": 0, "too_close_to_tell": 1}, "on_each_pair's_order": {"agree": 3, "disagree": 0}}, "all methods": {"on_each_member's_sign": {"agree": 2, "disagree": 0, "too_close_to_tell": 1}, "on_each_pair's_order": {"agree": 3, "disagree": 0}}, "HSE06-D3(BJ) against r²SCAN+rVV10": {"on_each_member's_sign": {"agree": 2, "disagree": 0, "too_close_to_tell": 1}, "on_each_pair's_order": {"agree": 3, "disagree": 0}, "mean_difference": 0.00667, "mean_absolute_difference_as_percent_of_the_mean_size": 11.8, "mean_absolute_difference_in_changes_between_members_as_percent_of_their_mean_size": 9.1}, "rev-vdW-DF2 against r²SCAN+rVV10": {"on_each_member's_sign": {"agree": 2, "disagree": 0, "too_close_to_tell": 1}, "on_each_pair's_order": {"agree": 3, "disagree": 0}, "mean_difference": 0.0, "mean_absolute_difference_as_percent_of_the_mean_size": 11.8, "mean_absolute_difference_in_changes_between_members_as_percent_of_their_mean_size": 18.2}, "RPBE against r²SCAN+rVV10": {"on_each_member's_sign": {"agree": 2, "disagree": 0, "too_close_to_tell": 1}, "on_each_pair's_order": {"agree": 3, "disagree": 0}, "mean_difference": 0.00667, "mean_absolute_difference_as_percent_of_the_mean_size": 11.8, "mean_absolute_difference_in_changes_between_members_as_percent_of_their_mean_size": 9.1}}}, {"quantity": "the segregation energy from a deep layer to a bare top site, whose covering atom goes to the gas as half a molecule, in eV", "methods_and_checks": ["Plane-wave PAW DFT on slabs in the DFT code, with no zero-point terms. The structures were relaxed with r²SCAN+rVV10, and any other method is a single point on those. This sort of step missed our check against measurements. Against 6 measured segregation enthalpies on Si(001) and Ge(001), r²SCAN+rVV10 was off by 0.29 eV on average (53% of their mean size), and too low in 4. On the same structures the error was 0.30 eV (53%) in HSE06-D3(BJ), 0.26 eV (47%) in rev-vdW-DF2, 0.28 eV (51%) in RPBE. Of 9 differences over 0.3 eV between those cases, r²SCAN+rVV10 had the right sign in 8, and was off by 0.39 eV (72%) on average. The references are all one laboratory's, from growth that may not have reached equilibrium, and no compound was checked. RPBE has no dispersion term, so can put a state that dispersion binds, as it does a large adsorbed molecule, far too high. The methods' agreement is therefore also counted without it. "], "members": [{"member": "(001)-2×1", "note": "The program warned of one of its states in HSE06-D3(BJ).", "r²SCAN+rVV10": -0.9, "HSE06-D3(BJ)": -0.95, "rev-vdW-DF2": -0.9, "RPBE": -1.0}, {"member": "(110)", "note": "The program warned of one of its states in HSE06-D3(BJ).", "r²SCAN+rVV10": -0.95, "HSE06-D3(BJ)": -0.96, "rev-vdW-DF2": -0.94, "RPBE": -1.08}, {"member": "(111)", "r²SCAN+rVV10": -0.7, "HSE06-D3(BJ)": -0.68, "rev-vdW-DF2": -0.73, "RPBE": -0.9}], "agreement": {"margin": 0.03, "all methods but RPBE": {"on_each_member's_sign": {"agree": 3, "disagree": 0}, "on_each_pair's_order": {"agree": 2, "disagree": 0, "too_close_to_tell": 1}}, "all methods": {"on_each_member's_sign": {"agree": 3, "disagree": 0}, "on_each_pair's_order": {"agree": 2, "disagree": 0, "too_close_to_tell": 1}}, "HSE06-D3(BJ) against r²SCAN+rVV10": {"on_each_member's_sign": {"agree": 3, "disagree": 0}, "on_each_pair's_order": {"agree": 2, "disagree": 0, "too_close_to_tell": 1}, "mean_difference": -0.0133, "mean_absolute_difference_as_percent_of_the_mean_size": 3.1, "mean_absolute_difference_in_changes_between_members_as_percent_of_their_mean_size": 28.0}, "rev-vdW-DF2 against r²SCAN+rVV10": {"on_each_member's_sign": {"agree": 3, "disagree": 0}, "on_each_pair's_order": {"agree": 3, "disagree": 0}, "mean_difference": -0.00667, "mean_absolute_difference_as_percent_of_the_mean_size": 1.6, "mean_absolute_difference_in_changes_between_members_as_percent_of_their_mean_size": 16.0}, "RPBE against r²SCAN+rVV10": {"on_each_member's_sign": {"agree": 3, "disagree": 0}, "on_each_pair's_order": {"agree": 3, "disagree": 0}, "mean_difference": -0.143, "mean_absolute_difference_as_percent_of_the_mean_size": 16.9, "mean_absolute_difference_in_changes_between_members_as_percent_of_their_mean_size": 40.0}}}]}